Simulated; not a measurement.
{"formula": "LaY(AsO4)2", "space_group": "I-4", "property": "effective masses", "method": {"name": "r²SCAN without spin–orbit coupling or phonons, as the bare bands' conductivity masses, averaged over each edge's carriers at 300 K", "program": "The DFT code and BoltzTraP2 26.3.1", "known_error": "We have no test on bands as narrow as its holes', whose masses depend strongly on the functional, and whose real carriers often hop as small polarons, while in our tests the electrons' masses of 12 semiconductors were 8% off HSE06's."}, "notes": ["A carrier's mass is the harmonic mean over directions.", "The distance to the next band is the least at one k-point, among the states within 0.1 eV of the edge.", "The remaining notes are on the crystal's structure and ground state.", "The gap in r²SCAN is typically 20 to 30% too narrow, by our tests."], "values": {"electron_mass_mₑ": 0.63, "electron_masses_by_direction_mₑ": {"in the ab plane": 0.61, "along c": 0.68}, "electron_density_of_states_mass_mₑ": 0.63, "effective_density_of_conduction_states_at_300_K_per_cm3": 1.2e+19, "conduction_bottom_at": "Γ", "distance_to_the_next_conduction_band_eV": 0.96, "hole_mass_mₑ": 4.2, "hole_masses_by_direction_mₑ": {"in the ab plane": 3.7, "along c": 5.6}, "hole_density_of_states_mass_mₑ": 6.9, "effective_density_of_valence_states_at_300_K_per_cm3": 4.6e+20, "valence_top_at": "Γ", "distance_to_the_next_valence_band_eV": 0.0}, "structure": {"cell": {"a": 5.094, "c": 11.561}, "sites": [["La", "2a", 0, 0, 0], ["Y", "2c", 0, 0.5, 0.25], ["As", "2b", 0, 0, 0.5], ["As", "2d", 0, 0.5, 0.75], ["O", "8g", 0.129, 0.2477, 0.4199], ["O", "8g", 0.147, 0.7465, 0.8245]], "relaxed_in": "r²SCAN", "starting_structure": "a calculated one from the Alexandria database"}, "ground_state": {"method": "r²SCAN", "program": "dft", "energy_above_hull_meV_per_atom": 24, "magnetic_order": "none"}, "notes_on_the_results": {"notes": ["Two bands meet at the valence top."]}, "run_times": {"this_property": ["r²SCAN single point with band energies (12 atoms, 75 k-points, bands at 67 k-points): 20 s on 4 vCPUs (AMD EPYC).", "r²SCAN single point with band energies, 4 runs (12 atoms, 75 k-points): from 16 s (bands at 289 k-points) to 18 s (bands at 320 k-points) on 16 vCPUs (AMD EPYC), summing to 67 s.", "BoltzTraP2, band interpolation and Boltzmann transport (12 atoms, 6 bands, 524 irreducible k-points): 9 s on 4 vCPUs (AMD EPYC).", "Together these used 20 vCPU-minutes."]}}